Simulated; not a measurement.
{"formula": "Ba2In2O5", "space_group": "Pmm2", "property": "refractive index and optical absorption", "method": {"name": "r²SCAN by independent particles, moved to HSE06's gap, without excitons, local fields, phonons or spin–orbit coupling", "program": "dft", "known_error": "In our tests on 54 crystals with direct gaps over 1.2 eV, it missed the refractive index measured below the gap by 3% on average, while Abbe numbers were about a quarter too high, and absorption near the edge was often only half the measured."}, "notes": ["The onsets share the error of HSE06's gap. In our tests on 31 oxides and halides of Zn, Cd, Ga, In, Ge, Sn or Sb, HSE06's gap was nearly always narrower than the measured one, by 0.55 eV on average.", "The remaining notes are on the crystal's structure and ground state.", "The gap of an oxide of Zn, Cd, In or tetravalent Sn in r²SCAN is often half the real one."], "caution": "Some of these results are doubtful; see the notes after them.", "structure": {"cell": {"a": 4.12, "b": 8.627, "c": 4.253}, "sites": [["Ba", "2g", 0, 0.2176, 0], ["In", "1c", 0.5, 0, 0.4905], ["In", "1d", 0.5, 0.5, 0.5727], ["O", "1a", 0, 0, 0.5058], ["O", "1b", 0, 0.5, 0.7631], ["O", "1c", 0.5, 0, 0.9905], ["O", "2h", 0.5, 0.2723, 0.4477]], "relaxed_in": "r²SCAN", "starting_structure": "a calculated one from the Alexandria database"}, "values": {"refractive_index_at_long_wavelengths": 2.02, "electronic_permittivity": 4.06, "refractive_index_at_589_nm": 2.1, "refractive_index_at_589_nm_by_polarisation": {"along a": 2.1, "along b": 2.15, "along c": 2.03}, "birefringence_at_long_wavelengths": 0.106, "birefringence_at_589_nm": 0.121, "abbe_number": null, "onset_of_direct_absorption_at_1_per_μm_eV": 2.9, "onset_above_band_gap_eV": 1.24, "onset_of_direct_absorption_at_10_per_μm_eV": 3.75, "direct_absorption_at_589_nm_per_μm": 0, "efficiency_of_an_ideal_solar_cell_0.5_μm_thick_by_direct_absorption_percent": 2.9}, "ground_state": {"method": "r²SCAN", "program": "dft", "energy_above_hull_meV_per_atom": 60, "magnetic_order": "none"}, "notes_on_the_results": {"notes": ["Every transition is moved up by 0.93 eV, which makes the least direct gap 2.86 eV, as in HSE06. The band gap in HSE06 is 1.66 eV, and without phonons nothing is absorbed between the two.", "The transition across r²SCAN's least direct gap, at Γ, is allowed: its Kane energy 2|p|²/m is 1.28 eV, as a mean over polarisations (3.8 along a, 0.00 along b and 0.00 along c). Another strong transition lies only 0.05 eV higher, and isn't counted.", "The polarisations' onsets lie close together: their spread, from where one reaches 1 per μm to where all do, is 0.06 eV.", "Up to 10 eV, the mean ε₂, smoothed by 0.1 eV, has peaks of 2.6 at 6.3 eV and 4.4 at 8.6 eV.", "The mean index rises by 0.0813 from 656 to 486 nm, for an Abbe number of 13.5, which doesn't count, since with phonons the crystal would absorb some of that light across its indirect gap.", "Sunlight (AM1.5G) offers 23.6 mA/cm² above the band gap of 1.66 eV, of which a film 500 nm thick on a mirror, with no reflection at its front, absorbs 2.5 by direct transitions. With only the radiative loss of a perfect absorber with that gap, a film's efficiency would be 2.9%. With so indirect a gap a real film also absorbs with a phonon's help, as silicon does, and could be far more efficient.", "The remaining notes are on the crystal's structure and ground state.", "Another structure of this formula, one from the Materials Project in space group Ima2, lies 59 meV per atom below the crystal."]}, "run_times": {"this_property": ["HSE06 single point with band energies (9 atoms, 120 k-points, bands at 2 k-points): 21 s on 16 vCPUs (AMD EPYC).", "r²SCAN single point with independent-particle optics, 2 runs (9 atoms, 120 k-points): 15 s (1 k-point for the optics, 25 empty bands) and 3.5 min (42 empty bands, k·p interpolation between the k-points) on 4 vCPUs (AMD EPYC).", "Together these used 21 vCPU-minutes."]}}